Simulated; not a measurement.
{"fragment": "H", "formula": "H", "covered_by": "(MeCp)*, 5 in the cell, or 2.5 a nm²", "abbreviations": {"MeCp": "methylcyclopentadienyl, C6H7"}, "face": "Al₃Sc(111)", "about": "Part of a network of reactions for the thermal atomic layer deposition of Al3Sc on itself. The slab was cut from the crystal at rev-vdW-DF2's lattice (a = 4.094 Å), and is 7.3 Å thick, with its lowest 50% of atoms held and Al and Sc outermost. In rev-vdW-DF2 it had the lowest surface energy of 9 endings of 5 low-index faces that aren't polar, each in its smallest cell, at chemical potentials midway between those of the film's equilibria with its two neighbouring solids. In rev-vdW-DF2's tests of this slab with Cl, CO and an adatom, a finer k-mesh than the energies' moved an energy of adsorption by up to 0.03 eV (2.3%), a wider cell (where the site was the same) by 0.04 eV (2.8%), and more held layers by 0.11 eV (7.6%), where the percentages are of those energies' mean size.", "method": "Plane-wave PAW DFT in our DFT code. rev-vdW-DF2 made the structures and vibrations, from starts that learned potentials proposed, and r²SCAN+rVV10, optB88-vdW and RPBE are single points on those structures. optB88-vdW is close kin to rev-vdW-DF2, so their agreement shows little. RPBE has no dispersion, so it binds large fragments too weakly, to the slab and to each other. A star marks what is adsorbed. Energies are electronic, with no zero-point energy unless they say so. PET-MAD ran with D3 dispersion. The slab is Al84Sc28, with its lowest 56 atoms held, in a cell of 2.03 nm² by 25 Å, with a dipole correction. Its k-mesh is 2×2 shifted for structures and 2×2 shifted for energies, which are extrapolated from a Gaussian smearing of 0.2 eV. Each energy had a search for lower electronic states. rev-vdW-DF2's also tested for a magnet, and the other methods have spin only where it found one. In a bond or a structure the slab's atoms are marked (s) and the layer's (l), and z is from the slab's highest atom under the layer alone. Atoms count as bonded within 1.22 times the sum of their covalent radii plus 0.1 Å, and hollows of different stacking aren't told apart. Wavenumbers are with the slab held still, so by the reduced mass the stretch of a bond to one of its atoms is too low, by up to about half where that atom is much the lighter. The layer is held still too, so the stretch of a heavy atom's bond to one of its light atoms can be several times too low. The layer's copies are spectators, and whatever the equation names is added to them. Every structure has that same count, which stay whole on the slab but are arranged anew, and its energy is taken against the layer alone, as its own search arranged it, which needn't be the lowest way. What is added can squeeze the spectators into the rest of a small cell, which can cost more than on a wide face at this coverage. Only a metal atom that is added, bare or in a complex, may bond to spectators, and not if one of its ligands is their like. Any other bond to one counts as another species, and so as another step. Whether such a layer would form, or last at a process's temperature, isn't tested here.", "the_layer_alone_in_rev-vdW-DF2": {"copies_by_their_bonds": {"C to 1 Sc (×5)": 5}, "it_rebuilds_the_face": "It moves atoms of the slab by up to about 1.3 Å."}, "known_errors": ["Against 9 binding energies of H, O and small molecules on Ru, Rh and Ir, derived from measurements, the mean absolute error was 0.33 eV (29% of the mean size) in rev-vdW-DF2, 0.49 (43%) in r²SCAN+rVV10, 0.33 (29%) in optB88-vdW and 0.29 (25%) in RPBE. In rev-vdW-DF2, all of them were too strong. RPBE's error is mostly that of NH₃ and two alkanes, which it binds too weakly or not at all. In rev-vdW-DF2, 7 differences between them of over 0.2 eV (0.61 on average) were 25% off, and 100% had the right sign. So rev-vdW-DF2 missed our pass mark (0.2 eV and 25%, with differences under 50% off and 85% right in sign). Trends between faces are barely tested. No measured case had a halogen, a precursor or a large ligand, or was on Mo or a compound.", "That check is of clean faces. Among spectators only two values were checked, water's binding among O on Ru and CO's barrier to burning among O on Rh (with 0.44 of a layer, against the measured 0.5), and the mean absolute error was 0.18 eV (20% of the mean size) in rev-vdW-DF2, 0.33 (37%) in r²SCAN+rVV10, 0.18 (21%) in optB88-vdW and 0.27 (30%) in RPBE. These are too few for a pass.", "A lower arrangement may exist. A fragment that is no step's reactant has seldom had such a start.", "Of 161 random states and tops on covered faces, a search twice as long from another seed found one lower by over 0.1 eV for 29 (18%), by 1.12 eV at most, and only a higher one for 25. It found one for 1 of the 2 that had none.", "In 14 random cases with no spin in the narrower cells, VASP's r²SCAN+rVV10 gave the saddles' heights over their two ends within 0.008 eV of this program's on average (1.0% of their mean size), and 0.04 eV at worst."], "search": "The learned potential PET-MAD relaxed 126 starts, and then 64 changes to the lowest. Some were set aside, as it bonded to a spectator (8 starts); a spectator broke up (2 starts). Another learned potential relaxed the lowest again. DFT relaxed 4 of the proposed structures.", "reaction": "0.5 H2(g) → H*", "its_energy_eV": {"covered": {"rev-vdW-DF2": -0.34, "r²SCAN+rVV10": -0.4, "optB88-vdW": -0.35, "RPBE": -0.23, "range": "0.17 eV, 52% of their mean size (0.06 eV without RPBE)", "signs": "agree"}, "clean": {"rev-vdW-DF2": -0.43, "r²SCAN+rVV10": -0.51, "optB88-vdW": -0.43, "RPBE": -0.3}}, "rise_from_the_clean_face_eV": {"rev-vdW-DF2": 0.09, "r²SCAN+rVV10": 0.1, "optB88-vdW": 0.09, "RPBE": 0.07, "range": "0.03 eV, of values near zero (0.01 eV without RPBE)", "signs": "agree"}, "in_rev-vdW-DF2": {"bonded": "H to 2 Al and 1 Sc", "bonded_on_the_clean_face": "H to 2 Al and 1 Sc", "bonds_to_the_slab_Å": {"H1–Al(s)": [1.9, 1.93], "H1–Sc(s)": [2.03]}, "bader_charge_e": -0.85, "work_function_eV": {"the_layer_alone": 3.78, "with_it": 3.78}, "wavenumbers_cm-1": "555 882 1087", "to_the_nearest_spectators_Å": ["H1–H(l) 2.60", "H1–H(l) 2.77", "H1–H(l) 4.48"], "structure_Å": "H1 0.00 0.00 -0.33; Sc(s) -1.18 -1.32 -1.31; Al(s) -0.71 1.52 -1.28; Al(s) 1.54 -0.50 -1.31; H(l) 1.83 0.41 1.48; H(l) -1.51 1.43 1.51; H(l) -0.96 -3.93 1.59"}, "notes": ["Some of the clean face's values are from a cell of another width."], "notes_on_the_results": {"doubts": ["H*, with the layer, moves an atom of the slab by about 1.32 Å, so it doesn't simply lie on the face as that was cut."]}, "run_times": ["a search for a fragment's layers with the learned potential PET-MAD (229 atoms): 9,139 s on 16 vCPUs (AMD EPYC).", "anneals by molecular dynamics, and relaxations with a learned potential, and not DFT (177 atoms): 82 s on one shared H100.", "relaxations with a learned potential, and not DFT, 2 runs (177 to 178 atoms): 2 s each on one shared H100.", "rev-vdW-DF2 relaxation of a slab in our DFT code, 8 runs (177 to 178 atoms): 250 to 976 s each on 16 vCPUs (AMD EPYC, Intel Xeon).", "rev-vdW-DF2 single point on a slab in our DFT code, with a search for lower electronic states, 4 runs (177 to 178 atoms): 137 to 447 s each on 16 vCPUs (AMD EPYC, Intel Xeon).", "a search for a fragment's poses with the learned potential PET-MAD (113 atoms): 103 s on 16 vCPUs (Intel Xeon).", "a search for a fragment's poses among spectators with the learned potential PET-MAD (178 atoms): 1,081 s on 16 vCPUs (AMD EPYC).", "r²SCAN+rVV10 single point on a slab in our DFT code, with a search for lower electronic states, 2 runs (177 to 178 atoms): 215 to 379 s each on 16 vCPUs (Intel Xeon).", "optB88-vdW single point on a slab in our DFT code, with a search for lower electronic states, 2 runs (177 to 178 atoms): 42 to 97 s each on 16 vCPUs (AMD EPYC, Intel Xeon).", "RPBE single point on a slab in our DFT code, with a search for lower electronic states, 2 runs (177 to 178 atoms): 36 to 106 s each on 16 vCPUs (AMD EPYC, Intel Xeon).", "rev-vdW-DF2 force constants of an adsorbate by finite differences in our DFT code (178 atoms): 115 s on 16 vCPUs (AMD EPYC)."]}